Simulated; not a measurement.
{"formula": "Ta5Sb4", "space_group": "I4/m", "property": "Raman spectrum", "method": {"name": "harmonic modes at Γ, from force constants by perturbation theory in r²SCAN", "program": "The DFT code, with our own scripts for the modes and their symmetries", "known_error": "In our tests on 8 metals, half of 23 measured Raman lines were met within 2.1%, but three were 13 to 15% off."}, "notes": ["Only a few kinds of bond are examined in naming a mode's motion, so it may also stretch others.", "The lines' areas aren't calculated.", "The k-points can move a metal's low modes far: in our tests a denser mesh raised one by half in one metal, and made a large imaginary one real in another.", "The values leave out spin–orbit coupling."], "caution": "Some of these results are doubtful; see the notes after them.", "structure": {"cell": {"a": 10.303, "c": 3.574}, "sites": [["Ta", "2a", 0, 0, 0], ["Ta", "8h", 0.3127, 0.373, 0], ["Sb", "8h", 0.0534, 0.294, 0]], "relaxed_in": "r²SCAN", "starting_structure": "a measured one from the Crystallography Open Database"}, "values": {"lines_allowed_by_symmetry": 10, "strongest_line_cm-1": null, "strongest_line_percent_of_area": null, "strongest_line_efficiency_1e-9_per_cm_per_sr": null, "total_efficiency_1e-9_per_cm_per_sr": null, "lines": [{"frequency_cm-1": 65, "symmetry": "Bg", "kinetic_energy_and_motion": "Sb 55%, Ta 45%"}, {"frequency_cm-1": 74, "symmetry": "Ag", "kinetic_energy_and_motion": "Ta 69%, Sb 31%"}, {"frequency_cm-1": 86, "symmetry": "Bg", "kinetic_energy_and_motion": "Ta 90%"}, {"frequency_cm-1": 98, "symmetry": "Eg", "kinetic_energy_and_motion": "Ta 54%, Sb 46%"}, {"frequency_cm-1": 135, "symmetry": "Ag", "kinetic_energy_and_motion": "Sb 52%, Ta 48%"}, {"frequency_cm-1": 161, "symmetry": "Eg", "kinetic_energy_and_motion": "Sb 54%, Ta 46%; stretches Ta–Sb"}, {"frequency_cm-1": 167, "symmetry": "Bg", "kinetic_energy_and_motion": "Sb 68%, Ta 32%; stretches Ta–Sb"}, {"frequency_cm-1": 172, "symmetry": "Ag", "kinetic_energy_and_motion": "Sb 52%, Ta 48%; stretches Ta–Sb"}, {"frequency_cm-1": 204, "symmetry": "Ag", "kinetic_energy_and_motion": "Sb 64%, Ta 36%; stretches Ta–Sb"}, {"frequency_cm-1": 208, "symmetry": "Bg", "kinetic_energy_and_motion": "Sb 67%, Ta 33%; stretches Ta–Sb"}], "optical_modes_by_where_symmetry_allows_them": {"Raman": "4Ag + 4Bg + 2Eg", "infrared": "2Au + 4Eu", "neither Raman nor infrared": "2Bu"}}, "ground_state": {"method": "r²SCAN", "program": "dft", "energy_above_hull_meV_per_atom": 0, "magnetic_order": "none"}, "notes_on_the_results": {"notes": ["In r²SCAN the crystal has no gap, so any laser would be in resonance.", "A separate calculation of its harmonic spectrum, by frozen waves, found no imaginary mode at its own wavevectors.", "The remaining notes are on the crystal's structure and ground state.", "Learned potentials relaxed some other structures of this formula and put them higher, and DFT didn't calculate them, so one may still be lower."]}, "run_times": {"this_property": ["r²SCAN DFPT Γ-point phonons with their ground state (9 atoms, 648 k-points): 55 min on 16 vCPUs (AMD EPYC)."]}}